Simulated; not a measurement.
{"formula": "CaCu4Ag", "space_group": "F-43m", "property": "orbital make-up of the electronic states", "method": {"name": "r²SCAN, with Löwdin's projections of the states", "program": "our DFT code", "known_error": "In our tests on 61 crystals, our DFT code and VASP agreed within 0.05 eV on a centre and 1 point on a share nine times in ten, but another choice of orbitals often changes a share by 10 to 60% of itself, and typically moves a centre by 0.1 eV, or by 0.3 for an early metal's d and 0.7 for a metal's p."}, "notes": ["Our DFT code projects the states on free atoms' orbitals, made orthogonal by Löwdin's method, and our own script averages over energy, so counts and shares are approximate.", "A shell's centre is the mean energy of the middle 80% of its filled states, over all its element's atoms, and its marks are the means around their 10% and 90% points. Its count includes its share of the bonds, so a formally empty shell has one too.", "Energies are from the Fermi level, and states are counted down to −12 eV. A shell may have gaps between its marks, so its centre is a mean and needn't be a level. Weight in a distant band can pull a mark far out, and the centre too.", "Densities of states are of both spins, and are converged to about 5%, except beside narrow peaks and in dips. Those at the Fermi level are averaged over about 0.1 eV, so beside a steep edge they take in its tail.", "The empty d shell of Ca is projected on for the shares, and not for the counts.", "The d shell of Ca is wide enough to take in part of the neighbours' states, so its weight at the Fermi level can be too high."], "caution": "Some of these results are doubtful; see the notes after them.", "values": {"filled_shells": {"Cu 3d": {"electrons_per_atom": 9.8, "centre_eV": -3.07, "lower_mark_eV": -4.2, "upper_mark_eV": -2.2}, "Ag 4d": {"electrons_per_atom": 9.9, "centre_eV": -5.08, "lower_mark_eV": -5.6, "upper_mark_eV": -3.4}}, "states_at_the_fermi_level_per_eV_per_atom": 0.45, "mean_states_per_eV_per_atom_in_ranges_from_the_fermi_level": {"−1.5 to 0 eV": 0.28, "−0.3 to 0 eV": 0.34, "0 to 0.3 eV": 0.49, "0 to 1.5 eV": 0.33}, "shares_at_the_fermi_level_percent": {"Cu 3d": 20, "Ca 3d": 16, "Ag 4d": 1, "the rest": 63}, "states_at_the_fermi_level_per_eV_per_atom_of_its_element": {"Ca 3d": 0.43, "Cu 3d": 0.13, "Ag 4d": 0.026}}, "structure": {"cell": {"a": 7.108}, "sites": [["Ca", "4a", 0, 0, 0], ["Cu", "16e", 0.624, 0.624, 0.624], ["Ag", "4c", 0.25, 0.25, 0.25]], "relaxed_in": "r²SCAN", "starting_structure": "a calculated one from the Alexandria database"}, "ground_state": {"method": "r²SCAN", "program": "our DFT code", "energy_above_hull_meV_per_atom": 24, "magnetic_order": "none"}, "notes_on_the_results": {"notes": ["Within 1.5 eV of the Fermi level the density of states, per eV and atom and averaged over about 0.1 eV, is highest (0.53) at +0.30 eV. It stays above half of that from −0.38 to +0.97 eV. Within 1.5 eV of the Fermi level it is lowest (0.068) at the upper end of that range.", "The rest of the states lies in shells that aren't named, such as most elements' outer s, or in no orbital, as between the atoms. At the Fermi level it is so large that the named shells are a poor description. Most metals' empty p shells aren't projected on, so their neighbours' counts and shares take in part of that weight."]}, "run_times": {"this_property": ["Our DFT code, r²SCAN single point with density of states, 2 runs (6 atoms, 9×9×9 k-mesh, 16×16×16 k-mesh for the density of states): 20 to 25 s each on 4 vCPUs (AMD EPYC).", "Of these, the runs added for the analysis of the shells (methods run: r²SCAN) used 1.7 vCPU-minutes.", "Of these, the runs added for the analysis of the Fermi level (methods run: r²SCAN) used 80 vCPU-seconds.", "A calculation may also rest on runs that weren't added for it."]}}